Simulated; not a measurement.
{"formula": "Au8In3", "space_group": "C2/m", "property": "electric field gradients and quadrupole couplings", "method": {"name": "r²SCAN", "program": "dft", "known_error": "These runs use's own PAW data, which differ from the ground state's."}, "notes": ["The gradients are for atoms at rest. Vzz is the tensor's principal value of largest size. A coupling is the size of eQVzz/h, for the isotope's tabulated quadrupole moment Q (Stone, IAEA, INDC(NDS)-0833, 2021). A site's number counts its element's sites in the structure's order.", "Spin–orbit coupling is left out, which can move the gradients at and beside Au and In. In our tests it moved some heavy elements' by next to nothing, and Bi's in Bi₂Se₃ by over half."], "caution": "Some of these results are doubtful; see the notes after them.", "structure": {"cell": {"a": 9.574, "b": 4.06, "c": 10.765, "beta": 102.91}, "sites": [["Au", "4i", 0.1654, 0, 0.2697], ["Au", "4i", 0.2745, 0, 0.9082], ["Au", "4i", 0.3696, 0, 0.5444], ["Au", "4i", 0.4471, 0, 0.1785], ["In", "2a", 0, 0, 0], ["In", "4i", 0.1082, 0, 0.6422]], "relaxed_in": "r²SCAN", "starting_structure": "a calculated one from the Alexandria database"}, "values": {"sites": {"Au1": {"Vzz_1e21_V_per_m2": 4.38, "asymmetry": 0.28, "Vzz_axis": "at 47° to its shortest bond (to Au)", "isotope": "197Au", "quadrupole_coupling_size_MHz": 58.0, "highest_NQR_line_MHz": 29.4}, "Au2": {"Vzz_1e21_V_per_m2": 2.46, "asymmetry": 0.09, "Vzz_axis": "at 44° to its shortest bond (to Au)", "isotope": "197Au", "quadrupole_coupling_size_MHz": 32.5, "highest_NQR_line_MHz": 16.3}, "Au3": {"Vzz_1e21_V_per_m2": -6.9, "asymmetry": 0.38, "Vzz_axis": "along its bonds to Au and In", "isotope": "197Au", "quadrupole_coupling_size_MHz": 91.2, "highest_NQR_line_MHz": 46.7}, "Au4": {"Vzz_1e21_V_per_m2": -10.5, "asymmetry": 0.45, "Vzz_axis": "at 86° to its shortest bond (to In)", "isotope": "197Au", "quadrupole_coupling_size_MHz": 139, "highest_NQR_line_MHz": 71.6}, "In1": {"Vzz_1e21_V_per_m2": 1.25, "asymmetry": 0.17, "isotope": "115In", "quadrupole_coupling_size_MHz": 23.4, "highest_NQR_line_MHz": 3.89}, "In2": {"Vzz_1e21_V_per_m2": -3.38, "asymmetry": 0.68, "isotope": "115In", "quadrupole_coupling_size_MHz": 63.1, "highest_NQR_line_MHz": 10.1}}}, "ground_state": {"method": "r²SCAN", "program": "dft", "energy_above_hull_meV_per_atom": 20, "magnetic_order": "none"}, "notes_on_the_results": {"notes": ["At Au2, a coarser mesh of k-points changes the gradient by 12%.", "At Au3, a coarser mesh of k-points changes the gradient by 8%.", "By Löwdin's projections in the DFT code, Au1's d orbitals hold 9.73 electrons, and dxy + dx²−y² − (dxz + dyz)/2 − dz² is +0.01, with z along the axis of Vzz; Au3's d orbitals hold 9.70 electrons, and dxy + dx²−y² − (dxz + dyz)/2 − dz² is +0.01, with z along the axis of Vzz; Au4's d orbitals hold 9.72 electrons, and dxy + dx²−y² − (dxz + dyz)/2 − dz² is −0.04, with z along the axis of Vzz. These counts move charge from anions to cations, so they compare only between sites with like neighbours, and to about 0.03 electron. A positive imbalance makes Vzz more positive, but uneven p orbitals, which aren't counted, often outweigh it.", "The gradient at Au1, Au2, Au3 and Au4 is less sure than the known error says. Those of linear gold(I) were 11 to 38% too small, and those of square-planar gold(III) up to 1.9 mm/s off, most of all where the measured one is near zero.", "At In1 and In2, a coarser mesh of k-points may change the gradient by up to a quarter, or by 0.04 × 10²¹ V/m² where it is small.", "The remaining notes are on the crystal's structure and ground state.", "Another structure of this formula, one built by analogy with a form of Au₈Al₃, in space group R-3c, lies 10 meV per atom below the crystal."]}, "run_times": {"this_property": ["r²SCAN single point with electric field gradients (11 atoms, 960 k-points): 47 s on 16 vCPUs (Intel Xeon).", "r²SCAN single point with electric field gradients on a coarser k-mesh as a check (11 atoms, 480 k-points): 80 s on 4 vCPUs (Intel Xeon).", "r²SCAN single point (11 atoms, 480 k-points): 22 s on 16 vCPUs (AMD EPYC).", "Together these used 24 vCPU-minutes."]}}